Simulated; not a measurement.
{"formula": "VAsTe4", "space_group": "C2/m", "property": "plasma frequency and Fermi velocity", "method": {"name": "r²SCAN+rVV10", "program": "The DFT code and BoltzTraP2 26.3.1", "known_error": "In our tests on 28 metals, its plasma frequencies missed the measured ones by 13% in the median and were mostly too high, most of all in the magnets Fe and FeSn, at 1.7 and 2.6 times the measured."}, "notes": ["BoltzTraP2 interpolated the bands from 2471 irreducible k-points. The sums over the Fermi surface are at 300 K, without spin–orbit coupling. The plasma frequency is Drude's, unscreened. All electrons are taken to have one mean free path λ, which isn't calculated. Correlations that make electrons heavier are left out.", "These are the figures of the magnetic order that is given, and can change much with that order.", "The remaining notes are on the crystal's structure and ground state.", "r²SCAN+rVV10 can give a metal moments that are too large, or that the real one lacks, and can choose the wrong order."], "caution": "The crystal's structure or ground state is in some doubt; see the notes after the results.", "values": {"plasma_frequency_eV": 2.87, "rms_fermi_velocity_1e5_m_per_s": 5.47, "resistivity_times_mean_free_path_1e-16_ohm_m2": 37.2, "lowest_plasma_frequency_eV": 1.23, "highest_plasma_frequency_eV": 4.59, "resistivity_times_mean_free_path_along_best_axis_1e-16_ohm_m2": 16.0, "resistivity_times_mean_free_path_along_worst_axis_1e-16_ohm_m2": 129, "spin_polarisation_of_current_percent": -50}, "structure": {"cell": {"a": 13.496, "b": 3.55, "c": 7.125, "beta": 98.47}, "sites": [["V", "2a", 0, 0, 0], ["As", "2d", 0, 0.5, 0.5], ["Te", "4i", 0.1253, 0, 0.3411], ["Te", "4i", 0.3781, 0, 0.1407]], "relaxed_in": "r²SCAN+rVV10", "starting_structure": "a calculated one from the Alexandria database"}, "ground_state": {"method": "r²SCAN+rVV10", "program": "dft", "energy_above_hull_meV_per_atom": 89, "magnetic_order": "ferromagnetic", "kind_of_order_is_decided_in_this_method": false}, "notes_on_the_results": {"notes": ["The plasma frequency is 4.59 eV along b, 1.47 at 19° from [10−1] and 1.23 at 16° from [101], with a root mean square of 2.87.", "The resistivity times λ is 16.0 × 10⁻¹⁶ Ω m² along b, 95.0 at 11° from [10−1] and 129 at 23° from [101], with a harmonic mean of 37.2.", "The mean plasma frequency is 1.43 eV for the majority spin and 2.49 eV for the minority spin, which add in squares. In these sums the two spins have 0.15 and 0.14 states per eV and atom, with root-mean-square velocities of 3.80 and 6.81 × 10⁵ m/s. With one relaxation time, the current's spin polarisation is 50%, in favour of the minority spin.", "The remaining notes are on the crystal's structure and ground state.", "The magnetic order is undecided, since the lowest states are too close to rank with confidence."]}, "run_times": {"this_property": ["r²SCAN+rVV10 single point with band energies, 8 runs (6 atoms, 640 k-points, spin-polarised): from 23 s (bands at 148 k-points) to 50 s (bands at 1,009 k-points) on 16 vCPUs (AMD EPYC), summing to 4.4 min.", "BoltzTraP2, band interpolation and Boltzmann transport, 4 runs (6 atoms, 9 bands): from 4 s (148 irreducible k-points) to 30 s (2,471 irreducible k-points) on 4 vCPUs (AMD EPYC), summing to 45 s.", "Together these used 73 vCPU-minutes."]}}